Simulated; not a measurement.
{"formula": "LaMn2C3", "space_group": "Cmcm", "property": "magnetic ground state among collinear orders", "method": {"name": "r²SCAN", "program": "dft", "known_error": "On metals of V to Ni other than oxides and halides in our tests, it told rightly whether a magnet has a net moment or is an antiferromagnet in 82 of 96, made strong magnets' net moments 14% too large on average, and gave moments to 13 of 22 that have no magnetic order. Its competing phases and elements may have used any of our builds. Put on one zero, their energies agreed within 0.13 meV per atom in nine of ten, but about one magnetic run in fifty ended in another state."}, "notes": ["The moments are spins alone, and a site's is that within a sphere whose radius is about 0.4 of its atom's shortest bond.", "A label such as C1 counts that element's sites, in the structure's order.", "Plain r²SCAN's moments in the antiferromagnetic metals that we tested were about right where the measured ones are large, but 1 to 2 μB too high where those are about 2 μB or less. Plain r²SCAN also gives moments, small or large, to many metals that have no magnetic order."], "caution": "Some of these results are doubtful; see the notes after them.", "structure": {"cell": {"a": 6.535, "b": 9.781, "c": 4.902}, "sites": [["La", "4c", 0, 0.2073, 0.25], ["Mn", "8e", 0.31, 0, 0], ["C", "4c", 0, 0.5825, 0.25], ["C", "8g", 0.1076, 0.9242, 0.25]], "relaxed_in": "r²SCAN", "starting_structure": "a calculated one from the Alexandria database"}, "values": {"magnetic_order": "antiferromagnetic", "kind_of_order_is_decided_in_this_method": true, "net_moment_μB_per_formula_unit": 0.0, "site_moments_μB": {"Mn": [1.62, -1.62], "C1": [0.16, -0.16]}, "list_of_orders": [{"order": "the ground state's order (spins opposed in none of the Mn–Mn pairs at 2.45 Å, none at 4.06 Å and all at 4.95 Å)", "energy_meV_per_magnetic_atom": -8.7}, {"order": "parallel spins", "energy_meV_per_magnetic_atom": 0}, {"order": "spins opposed in none of the Mn–Mn pairs at 2.45 Å, all at 4.06 Å and half at 4.95 Å", "energy_meV_per_magnetic_atom": 63}, {"order": "spins opposed in all of the Mn–Mn pairs at 2.45 Å, all at 4.06 Å and all at 4.95 Å", "energy_meV_per_magnetic_atom": 64}]}, "ground_state": {"method": "r²SCAN", "program": "dft", "energy_above_hull_meV_per_atom": 130}, "notes_on_the_results": {"notes": ["By their coarse meshes of k-points, the list's energies can be several meV off.", "Spins are parallel out to 4.90 Å, and opposed in all of the Mn–Mn pairs at 4.95 Å and in none at 5.49 Å. The spins form alternating (010) layers, 4.9 Å apart.", "This is the lowest state found from 23 collinear starts. The list's distances and energies, per Mn, are from rougher runs with fewer k-points, on the structure relaxed from parallel spins. With the two compared states relaxed and with the full k-points, this state lies 8.2 meV per Mn below parallel spins. The list leaves out further states, from +69 up."]}}